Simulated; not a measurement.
{"material": "amorphous La₀.₈Sc₀.₂O₁.₀₉N₀.₂₇ on GaN", "family": "amorphous insulators on GaN and silicon carbide", "design": {"channel": "GaN", "host": "La", "guest": "Sc", "share": 0.2, "nitrogen": 0.2}, "what": "one periodic stack of amorphous La₀.₈Sc₀.₂O₁.₀₉N₀.₂₇ and GaN(0001), with two interfaces", "formula": "Ga120La33Sc8H18N133O51", "method": "Quenched from the melt with the learned potential PET-MAD, and partly relaxed in r²SCAN with the channel's inner planes held. The barriers use this stack's line-up, HSE06 edges for the channel, and dielectric-dependent PBE0 edges for the vibrating glass. The channel is two mirrored halves, whose backs are capped with hydrogen and face each other across a gap.", "check_against_measurements": {"summary": "Barriers for holes were compared with 18 photoemission values from three groups, mostly of simple oxides on GaN. A change of insulator within one group's values was 0.63 eV off, against 1.03 eV for predicting no change, but among the metal oxides alone it was hardly better than predicting no change. Barriers for electrons failed the same check (1.6 eV off, no better than no change), and oxynitrides, the interface's own dipole and the other properties are unchecked.", "properties": {"barrier for holes": {"bar": "missed, with an error in a change of 0.63 eV, where 0.5 was allowed and predicting no change gives 1.03", "least_change_taken_as_resolved": "0.65 eV"}}, "failed": {"barrier for electrons": "an error in a change of 1.63 eV, against a bar of 0.50 and 1.60 for predicting no change"}}, "known_limit": "Against 12 measured cases on GaN and SiC, ten of this method's conduction edges were within about 0.8 eV, as often high as low. MgO's was about 3 eV too low, and that of an oxide of Al and Ti 1.5 eV too high. So a change in the barrier for electrons between insulators was no better than predicting none.", "caveats": ["By our own rule, a cell is partly crystallised if its cations' strongest Bragg peak is over half a perfect crystal's. Glassy ones have 0.15 to 0.4 of it, and some lie between.", "The hybrid's gaps of these glasses can miss those of real films by about 2 eV either way. Silica's is 9.9 eV against a measured 8.9 (Afanas'ev and Stesmans, 2000), and MgO's barriers on GaN are 2.3 eV for holes and 0.1 for electrons, against a measured 1.2 and 2.8 (Supardan and colleagues, 2019)."], "against_photoemission": "This very pair wasn't compared. In the check's La₂O₃ on GaN, the barrier for holes is 0.97 eV below one group's measured value. Nitrogen moves the valence edge, and this design may miss by another amount.", "quench_ps": 13.8, "partly_crystallised": false, "strongest_bragg_peak_of_the_cations": 0.351, "barriers_ev": {"electrons": 0.99, "holes": -0.505}, "r2scan_gap_at_one_k_point_ev": 1.23, "largest_force_left_ev_angstrom": 0.074, "structure_from_learned_potential": {"lattice_angstrom": [[9.567, 5.524, 0.0], [-9.567, 5.524, 0.0], [0.0, 0.0, 48.728]], "sites_fractional": [["Ga", 0.0022, 0.5063, 0.5743], ["Ga", 0.1681, 0.8333, 0.5684], ["Ga", 0.0104, 0.0051, 0.5799], ["Ga", 0.1637, 0.331, 0.5765], ["Ga", 0.3415, 0.6678, 0.5767], ["Ga", 0.3377, 0.1649, 0.5758], ["Ga", 0.4938, 0.4878, 0.5761], ["Ga", 0.6728, 0.8366, 0.5779], ["Ga", 0.5056, 0.9978, 0.5764], ["Ga", 0.6723, 0.3361, 0.5755], ["Ga", 0.8303, 0.6656, 0.5775], ["Ga", 0.8343, 0.1687, 0.5661], ["N", 0.1741, 0.6684, 0.5622], ["N", 0.338, 0.998, 0.5622], ["N", 0.1718, 0.1687, 0.563], ["N", 0.3305, 0.4967, 0.5629], ["N", 0.506, 0.833, 0.5629], ["N", 0.5039, 0.329, 0.5621], ["N", 0.6633, 0.6639, 0.5641], ["N", 0.84, 0.002, 0.563], ["N", 0.6667, 0.1681, 0.5612], ["N", 0.8353, 0.504, 0.5621], ["N", 0.9992, 0.8333, 0.5635], ["N", 0.0016, 0.3385, 0.5618], ["Ga", 0.1685, 0.6658, 0.5216], ["Ga", 0.3357, 0.0018, 0.5217], ["Ga", 0.1671, 0.1668, 0.5231], ["Ga", 0.3333, 0.4995, 0.5229], ["Ga", 0.501, 0.833, 0.5229], ["Ga", 0.5004, 0.3332, 0.5224], ["Ga", 0.6656, 0.6659, 0.5235], ["Ga", 0.8339, 0.997, 0.5221], ["Ga", 0.6643, 0.1671, 0.5211], ["Ga", 0.8329, 0.5007, 0.5223], ["Ga", 0.9976, 0.8333, 0.5224], ["Ga", 0.003, 0.3361, 0.5212], ["N", 0.0, 0.5, 0.5094], ["N", 0.1667, 0.8333, 0.5094], ["N", 0.0, 0.0, 0.5094], ["N", 0.1667, 0.3333, 0.5094], ["N", 0.3333, 0.6667, 0.5094], ["N", 0.3333, 0.1667, 0.5094], ["N", 0.5, 0.5, 0.5094], ["N", 0.6667, 0.8333, 0.5094], ["N", 0.5, 0.0, 0.5094], ["N", 0.6667, 0.3333, 0.5094], ["N", 0.8333, 0.6667, 0.5094], ["N", 0.8333, 0.1667, 0.5094], ["Ga", 0.0, 0.5, 0.4692], ["Ga", 0.1667, 0.8333, 0.4692], ["Ga", 0.0, 0.0, 0.4692], ["Ga", 0.1667, 0.3333, 0.4692], ["Ga", 0.3333, 0.6667, 0.4692], ["Ga", 0.3333, 0.1667, 0.4692], ["Ga", 0.5, 0.5, 0.4692], ["Ga", 0.6667, 0.8333, 0.4692], ["Ga", 0.5, 0.0, 0.4692], ["Ga", 0.6667, 0.3333, 0.4692], ["Ga", 0.8333, 0.6667, 0.4692], ["Ga", 0.8333, 0.1667, 0.4692], ["N", 0.1667, 0.6667, 0.4561], ["N", 0.3333, 1.0, 0.4561], ["N", 0.1667, 0.1667, 0.4561], ["N", 0.3333, 0.5, 0.4561], ["N", 0.5, 0.8333, 0.4561], ["N", 0.5, 0.3333, 0.4561], ["N", 0.6667, 0.6667, 0.4561], ["N", 0.8333, 1.0, 0.4561], ["N", 0.6667, 0.1667, 0.4561], ["N", 0.8333, 0.5, 0.4561], ["N", 0.0, 0.8333, 0.4561], ["N", 1.0, 0.3333, 0.4561], ["Ga", 0.1667, 0.6667, 0.4159], ["Ga", 0.3333, 1.0, 0.4159], ["Ga", 0.1667, 0.1667, 0.4159], ["Ga", 0.3333, 0.5, 0.4159], ["Ga", 0.5, 0.8333, 0.4159], ["Ga", 0.5, 0.3333, 0.4159], ["Ga", 0.6667, 0.6667, 0.4159], ["Ga", 0.8333, 1.0, 0.4159], ["Ga", 0.6667, 0.1667, 0.4159], ["Ga", 0.8333, 0.5, 0.4159], ["Ga", 0.0, 0.8333, 0.4159], ["Ga", 1.0, 0.3333, 0.4159], ["N", 0.0, 0.5, 0.4028], ["N", 0.1667, 0.8333, 0.4028], ["N", 0.0, 0.0, 0.4028], ["N", 0.1667, 0.3333, 0.4028], ["N", 0.3333, 0.6667, 0.4028], ["N", 0.3333, 0.1667, 0.4028], ["N", 0.5, 0.5, 0.4028], ["N", 0.6667, 0.8333, 0.4028], ["N", 0.5, 0.0, 0.4028], ["N", 0.6667, 0.3333, 0.4028], ["N", 0.8333, 0.6667, 0.4028], ["N", 0.8333, 0.1667, 0.4028], ["Ga", 0.0, 0.5, 0.3626], ["Ga", 0.1667, 0.8333, 0.3626], ["Ga", 0.0, 0.0, 0.3626], ["Ga", 0.1667, 0.3333, 0.3626], ["Ga", 0.3333, 0.6667, 0.3626], ["Ga", 0.3333, 0.1667, 0.3626], ["Ga", 0.5, 0.5, 0.3626], ["Ga", 0.6667, 0.8333, 0.3626], ["Ga", 0.5, 0.0, 0.3626], ["Ga", 0.6667, 0.3333, 0.3626], ["Ga", 0.8333, 0.6667, 0.3626], ["Ga", 0.8333, 0.1667, 0.3626], ["N", 0.1667, 0.6667, 0.3495], ["N", 0.3333, 1.0, 0.3495], ["N", 0.1667, 0.1667, 0.3495], ["N", 0.3333, 0.5, 0.3495], ["N", 0.5, 0.8333, 0.3495], ["N", 0.5, 0.3333, 0.3495], ["N", 0.6667, 0.6667, 0.3495], ["N", 0.8333, 1.0, 0.3495], ["N", 0.6667, 0.1667, 0.3495], ["N", 0.8333, 0.5, 0.3495], ["N", 0.0, 0.8333, 0.3495], ["N", 1.0, 0.3333, 0.3495], ["H", 0.3333, 1.0, 0.3285], ["H", 0.1667, 0.1667, 0.3285], ["H", 0.3333, 0.5, 0.3285], ["H", 0.5, 0.8333, 0.3285], ["H", 0.6667, 0.6667, 0.3285], ["H", 0.6667, 0.1667, 0.3285], ["H", 0.8333, 0.5, 0.3285], ["H", 0.0, 0.8333, 0.3285], ["H", 1.0, 0.3333, 0.3285], ["Ga", 0.0009, 0.5006, 0.9985], ["Ga", 0.1677, 0.8312, 0.9995], ["Ga", 0.9943, 0.9886, 0.0022], ["Ga", 0.1712, 0.3335, 0.9948], ["Ga", 0.3375, 0.6623, 0.0007], ["Ga", 0.3439, 0.1671, 0.9993], ["Ga", 0.5185, 0.501, 0.0007], ["Ga", 0.6675, 0.8332, 0.9978], ["Ga", 0.5024, 0.0017, 0.0087], ["Ga", 0.6677, 0.3534, 0.0002], ["Ga", 0.8174, 0.6452, 0.9989], ["Ga", 0.835, 0.1683, 0.9985], ["N", 0.1718, 0.666, 0.013], ["N", 0.3327, 0.9978, 0.0142], ["N", 0.1683, 0.161, 0.0111], ["N", 0.341, 0.4955, 0.0114], ["N", 0.5035, 0.8338, 0.0131], ["N", 0.4964, 0.3285, 0.0157], ["N", 0.67, 0.6759, 0.0143], ["N", 0.8308, 0.0002, 0.0125], ["N", 0.6683, 0.1757, 0.0113], ["N", 0.8394, 0.4974, 0.0153], ["N", 0.9936, 0.8186, 0.0119], ["N", 0.0048, 0.3329, 0.0113], ["Ga", 0.1665, 0.666, 0.0529], ["Ga", 0.3308, 0.0, 0.0544], ["Ga", 0.1676, 0.1674, 0.0521], ["Ga", 0.3338, 0.4976, 0.0523], ["Ga", 0.5007, 0.8306, 0.0541], ["Ga", 0.4993, 0.3325, 0.0545], ["Ga", 0.6676, 0.6682, 0.0536], ["Ga", 0.8324, 0.9998, 0.0529], ["Ga", 0.6701, 0.1714, 0.0536], ["Ga", 0.8349, 0.5004, 0.0541], ["Ga", 0.9985, 0.8299, 0.0528], ["Ga", 0.0019, 0.3341, 0.0519], ["N", 0.0, 0.5, 0.0664], ["N", 0.1667, 0.8333, 0.0664], ["N", 0.0, 0.0, 0.0664], ["N", 0.1667, 0.3333, 0.0664], ["N", 0.3333, 0.6667, 0.0664], ["N", 0.3333, 0.1667, 0.0664], ["N", 0.5, 0.5, 0.0664], ["N", 0.6667, 0.8333, 0.0664], ["N", 0.5, 0.0, 0.0664], ["N", 0.6667, 0.3333, 0.0664], ["N", 0.8333, 0.6667, 0.0664], ["N", 0.8333, 0.1667, 0.0664], ["Ga", 0.0, 0.5, 0.1066], ["Ga", 0.1667, 0.8333, 0.1066], ["Ga", 0.0, 0.0, 0.1066], ["Ga", 0.1667, 0.3333, 0.1066], ["Ga", 0.3333, 0.6667, 0.1066], ["Ga", 0.3333, 0.1667, 0.1066], ["Ga", 0.5, 0.5, 0.1066], ["Ga", 0.6667, 0.8333, 0.1066], ["Ga", 0.5, 0.0, 0.1066], ["Ga", 0.6667, 0.3333, 0.1066], ["Ga", 0.8333, 0.6667, 0.1066], ["Ga", 0.8333, 0.1667, 0.1066], ["N", 0.1667, 0.6667, 0.1197], ["N", 0.3333, 1.0, 0.1197], ["N", 0.1667, 0.1667, 0.1197], ["N", 0.3333, 0.5, 0.1197], ["N", 0.5, 0.8333, 0.1197], ["N", 0.5, 0.3333, 0.1197], ["N", 0.6667, 0.6667, 0.1197], ["N", 0.8333, 1.0, 0.1197], ["N", 0.6667, 0.1667, 0.1197], ["N", 0.8333, 0.5, 0.1197], ["N", 0.0, 0.8333, 0.1197], ["N", 1.0, 0.3333, 0.1197], ["Ga", 0.1667, 0.6667, 0.1599], ["Ga", 0.3333, 1.0, 0.1599], ["Ga", 0.1667, 0.1667, 0.1599], ["Ga", 0.3333, 0.5, 0.1599], ["Ga", 0.5, 0.8333, 0.1599], ["Ga", 0.5, 0.3333, 0.1599], ["Ga", 0.6667, 0.6667, 0.1599], ["Ga", 0.8333, 1.0, 0.1599], ["Ga", 0.6667, 0.1667, 0.1599], ["Ga", 0.8333, 0.5, 0.1599], ["Ga", 0.0, 0.8333, 0.1599], ["Ga", 1.0, 0.3333, 0.1599], ["N", 0.0, 0.5, 0.173], ["N", 0.1667, 0.8333, 0.173], ["N", 0.0, 0.0, 0.173], ["N", 0.1667, 0.3333, 0.173], ["N", 0.3333, 0.6667, 0.173], ["N", 0.3333, 0.1667, 0.173], ["N", 0.5, 0.5, 0.173], ["N", 0.6667, 0.8333, 0.173], ["N", 0.5, 0.0, 0.173], ["N", 0.6667, 0.3333, 0.173], ["N", 0.8333, 0.6667, 0.173], ["N", 0.8333, 0.1667, 0.173], ["Ga", 0.0, 0.5, 0.2132], ["Ga", 0.1667, 0.8333, 0.2132], ["Ga", 0.0, 0.0, 0.2132], ["Ga", 0.1667, 0.3333, 0.2132], ["Ga", 0.3333, 0.6667, 0.2132], ["Ga", 0.3333, 0.1667, 0.2132], ["Ga", 0.5, 0.5, 0.2132], ["Ga", 0.6667, 0.8333, 0.2132], ["Ga", 0.5, 0.0, 0.2132], ["Ga", 0.6667, 0.3333, 0.2132], ["Ga", 0.8333, 0.6667, 0.2132], ["Ga", 0.8333, 0.1667, 0.2132], ["N", 0.1667, 0.6667, 0.2263], ["N", 0.3333, 1.0, 0.2263], ["N", 0.1667, 0.1667, 0.2263], ["N", 0.3333, 0.5, 0.2263], ["N", 0.5, 0.8333, 0.2263], ["N", 0.5, 0.3333, 0.2263], ["N", 0.6667, 0.6667, 0.2263], ["N", 0.8333, 1.0, 0.2263], ["N", 0.6667, 0.1667, 0.2263], ["N", 0.8333, 0.5, 0.2263], ["N", 0.0, 0.8333, 0.2263], ["N", 1.0, 0.3333, 0.2263], ["H", 0.3333, 1.0, 0.2473], ["H", 0.1667, 0.1667, 0.2473], ["H", 0.3333, 0.5, 0.2473], ["H", 0.5, 0.8333, 0.2473], ["H", 0.6667, 0.6667, 0.2473], ["H", 0.6667, 0.1667, 0.2473], ["H", 0.8333, 0.5, 0.2473], ["H", 0.0, 0.8333, 0.2473], ["H", 1.0, 0.3333, 0.2473], ["Sc", 0.7672, 0.229, 0.69], ["La", 0.4691, 0.1325, 0.8048], ["La", 0.815, 0.6507, 0.8752], ["O", 0.2153, 0.8562, 0.9622], ["La", 0.3746, 0.8852, 0.688], ["O", 0.345, 0.1414, 0.6128], ["O", 0.6027, 0.4517, 0.887], ["O", 0.9071, 0.8462, 0.7244], ["N", 0.9473, 0.5784, 0.729], ["La", 0.9715, 0.3248, 0.8616], ["N", 0.8572, 0.2043, 0.724], ["O", 0.9894, 0.9699, 0.9643], ["N", 0.0188, 0.0199, 0.6176], ["O", 0.9107, 0.6285, 0.6691], ["La", 0.0683, 0.0333, 0.8691], ["La", 0.3262, 0.8105, 0.869], ["O", 0.63, 0.3794, 0.7809], ["La", 0.5363, 0.6384, 0.6372], ["O", 0.9554, 0.0623, 0.7742], ["O", 0.4377, 0.2531, 0.8423], ["O", 0.6722, 0.3288, 0.7078], ["La", 0.177, 0.1862, 0.7896], ["O", 0.0528, 0.4113, 0.9037], ["La", 0.4196, 0.2147, 0.7197], ["Sc", 0.0013, 0.5461, 0.6919], ["O", 0.4002, 0.0276, 0.8913], ["O", 0.656, 0.8233, 0.959], ["O", 0.2295, 0.7505, 0.7787], ["O", 0.5987, 0.0749, 0.7733], ["La", 0.4824, 0.7026, 0.9249], ["O", 0.5308, 0.8076, 0.8767], ["La", 0.7956, 0.1133, 0.7978], ["O", 0.9077, 0.3798, 0.6625], ["O", 0.2022, 0.6359, 0.6841], ["O", 0.7033, 0.8531, 0.6155], ["Sc", 0.1734, 0.1308, 0.9528], ["La", 0.4593, 0.8375, 0.7603], ["O", 0.543, 0.0168, 0.6124], ["O", 0.6159, 0.2488, 0.9234], ["N", 0.6656, 0.501, 0.9733], ["O", 0.0256, 0.8231, 0.8469], ["La", 0.4162, 0.4329, 0.8568], ["La", 0.8509, 0.0953, 0.6314], ["N", 0.3735, 0.171, 0.9598], ["La", 0.861, 0.34, 0.9339], ["O", 0.7109, 0.6168, 0.8319], ["La", 0.0887, 0.8091, 0.75], ["La", 0.2362, 0.2209, 0.6408], ["O", 0.3547, 0.145, 0.6751], ["O", 0.1729, 0.2949, 0.8675], ["O", 0.6989, 0.7226, 0.674], ["Sc", 0.1499, 0.8067, 0.8154], ["La", 0.7127, 0.9145, 0.6996], ["O", 0.1126, 0.1248, 0.9138], ["La", 0.5214, 0.5349, 0.7773], ["La", 0.5204, 0.3864, 0.9353], ["N", 0.1732, 0.3139, 0.956], ["La", 0.8049, 0.3526, 0.7504], ["N", 0.2361, 0.2313, 0.7431], ["La", 0.3455, 0.5364, 0.7127], ["La", 0.1837, 0.5321, 0.7951], ["O", 0.0165, 0.5427, 0.6113], ["La", 0.923, 0.8422, 0.6495], ["La", 0.1672, 0.5094, 0.6409], ["O", 0.641, 0.7798, 0.7825], ["O", 0.3291, 0.4298, 0.8086], ["Sc", 0.1817, 0.3414, 0.914], ["O", 0.1503, 0.6283, 0.8336], ["O", 0.7917, 0.1438, 0.8876], ["O", 0.7019, 0.3415, 0.6132], ["N", 0.9866, 0.5245, 0.9608], ["N", 0.6193, 0.0428, 0.6732], ["La", 0.0083, 0.1064, 0.7254], ["O", 0.1169, 0.3158, 0.6137], ["O", 0.3421, 0.6654, 0.9629], ["Sc", 0.8539, 0.5049, 0.6334], ["O", 0.9531, 0.697, 0.7919], ["O", 0.46, 0.4439, 0.6128], ["O", 0.684, 0.2081, 0.8279], ["O", 0.1809, 0.9846, 0.7927], ["Sc", 0.7369, 0.9559, 0.8693], ["La", 0.8081, 0.4739, 0.8156], ["N", 0.8829, 0.0324, 0.8363], ["N", 0.4751, 0.7833, 0.7134], ["O", 0.8041, 0.1487, 0.9607], ["O", 0.3242, 0.9576, 0.728], ["O", 0.3524, 0.6617, 0.6144], ["N", 0.8394, 0.8757, 0.8907], ["O", 0.8222, 0.6543, 0.6155], ["O", 0.3855, 0.4792, 0.9079], ["O", 0.9403, 0.3632, 0.7928], ["O", 0.3086, 0.7607, 0.9155], ["La", 0.5287, 0.1638, 0.6403], ["O", 0.3503, 0.5847, 0.7596], ["La", 0.8512, 0.994, 0.9345], ["La", 0.4284, 0.0166, 0.937], ["La", 0.601, 0.2338, 0.8742], ["O", 0.5271, 0.4957, 0.7277], ["O", 0.3532, 0.9285, 0.8285], ["Sc", 0.1769, 0.6724, 0.9481], ["La", 0.7555, 0.609, 0.71], ["La", 0.8518, 0.8339, 0.8064], ["N", 0.9191, 0.0488, 0.6708], ["O", 0.3274, 0.4599, 0.6647], ["O", 0.8417, 0.4486, 0.8625]]}, "structure_after_r2scan": {"lattice_angstrom": [[9.567, 5.524, 0.0], [-9.567, 5.524, 0.0], [0.0, 0.0, 48.728]], "sites_fractional": [["Ga", 0.9992, 0.5056, 0.5748], ["Ga", 0.1665, 0.8334, 0.5692], ["Ga", 0.0071, 0.0054, 0.5804], ["Ga", 0.1611, 0.3318, 0.577], ["Ga", 0.3369, 0.667, 0.5773], ["Ga", 0.3351, 0.1638, 0.5758], ["Ga", 0.491, 0.4869, 0.5766], ["Ga", 0.6702, 0.8349, 0.5785], ["Ga", 0.5056, 0.9978, 0.5763], ["Ga", 0.6692, 0.3355, 0.576], ["Ga", 0.8279, 0.6648, 0.5774], ["Ga", 0.8322, 0.168, 0.5676], ["N", 0.1708, 0.6679, 0.5623], ["N", 0.3371, 0.9974, 0.5622], ["N", 0.1695, 0.169, 0.5632], ["N", 0.3283, 0.497, 0.5631], ["N", 0.5034, 0.8311, 0.5631], ["N", 0.5014, 0.3287, 0.5622], ["N", 0.6607, 0.6628, 0.5641], ["N", 0.8366, 0.0006, 0.5631], ["N", 0.6658, 0.1689, 0.5612], ["N", 0.8326, 0.5029, 0.5621], ["N", 0.9978, 0.8335, 0.5637], ["N", 0.9993, 0.3382, 0.5618], ["Ga", 0.1682, 0.6658, 0.5219], ["Ga", 0.3356, 0.0015, 0.522], ["Ga", 0.1668, 0.1671, 0.5234], ["Ga", 0.3329, 0.4995, 0.5232], ["Ga", 0.5007, 0.8325, 0.5233], ["Ga", 0.5003, 0.3333, 0.5226], ["Ga", 0.6651, 0.6658, 0.5237], ["Ga", 0.8335, 0.9972, 0.5225], ["Ga", 0.6647, 0.1674, 0.5215], ["Ga", 0.8326, 0.5005, 0.5226], ["Ga", 0.9974, 0.8333, 0.5228], ["Ga", 0.0023, 0.3357, 0.5216], ["N", 0.0, 0.5, 0.5094], ["N", 0.1667, 0.8333, 0.5094], ["N", 0.0, 0.0, 0.5094], ["N", 0.1667, 0.3333, 0.5094], ["N", 0.3333, 0.6667, 0.5094], ["N", 0.3333, 0.1667, 0.5094], ["N", 0.5, 0.5, 0.5094], ["N", 0.6667, 0.8333, 0.5094], ["N", 0.5, 0.0, 0.5094], ["N", 0.6667, 0.3333, 0.5094], ["N", 0.8333, 0.6667, 0.5094], ["N", 0.8333, 0.1667, 0.5094], ["Ga", 0.0, 0.5, 0.4692], ["Ga", 0.1667, 0.8333, 0.4692], ["Ga", 0.0, 0.0, 0.4692], ["Ga", 0.1667, 0.3333, 0.4692], ["Ga", 0.3333, 0.6667, 0.4692], ["Ga", 0.3333, 0.1667, 0.4692], ["Ga", 0.5, 0.5, 0.4692], ["Ga", 0.6667, 0.8333, 0.4692], ["Ga", 0.5, 0.0, 0.4692], ["Ga", 0.6667, 0.3333, 0.4692], ["Ga", 0.8333, 0.6667, 0.4692], ["Ga", 0.8333, 0.1667, 0.4692], ["N", 0.1667, 0.6667, 0.4561], ["N", 0.3333, 1.0, 0.4561], ["N", 0.1667, 0.1667, 0.4561], ["N", 0.3333, 0.5, 0.4561], ["N", 0.5, 0.8333, 0.4561], ["N", 0.5, 0.3333, 0.4561], ["N", 0.6667, 0.6667, 0.4561], ["N", 0.8333, 1.0, 0.4561], ["N", 0.6667, 0.1667, 0.4561], ["N", 0.8333, 0.5, 0.4561], ["N", 0.0, 0.8333, 0.4561], ["N", 1.0, 0.3333, 0.4561], ["Ga", 0.1667, 0.6667, 0.4159], ["Ga", 0.3333, 1.0, 0.4159], ["Ga", 0.1667, 0.1667, 0.4159], ["Ga", 0.3333, 0.5, 0.4159], ["Ga", 0.5, 0.8333, 0.4159], ["Ga", 0.5, 0.3333, 0.4159], ["Ga", 0.6667, 0.6667, 0.4159], ["Ga", 0.8333, 1.0, 0.4159], ["Ga", 0.6667, 0.1667, 0.4159], ["Ga", 0.8333, 0.5, 0.4159], ["Ga", 0.0, 0.8333, 0.4159], ["Ga", 1.0, 0.3333, 0.4159], ["N", 0.0, 0.5, 0.4028], ["N", 0.1667, 0.8333, 0.4028], ["N", 0.0, 0.0, 0.4028], ["N", 0.1667, 0.3333, 0.4028], ["N", 0.3333, 0.6667, 0.4028], ["N", 0.3333, 0.1667, 0.4028], ["N", 0.5, 0.5, 0.4028], ["N", 0.6667, 0.8333, 0.4028], ["N", 0.5, 0.0, 0.4028], ["N", 0.6667, 0.3333, 0.4028], ["N", 0.8333, 0.6667, 0.4028], ["N", 0.8333, 0.1667, 0.4028], ["Ga", 0.0, 0.5, 0.3626], ["Ga", 0.1667, 0.8333, 0.3626], ["Ga", 0.0, 0.0, 0.3626], ["Ga", 0.1667, 0.3333, 0.3626], ["Ga", 0.3333, 0.6667, 0.3626], ["Ga", 0.3333, 0.1667, 0.3626], ["Ga", 0.5, 0.5, 0.3626], ["Ga", 0.6667, 0.8333, 0.3626], ["Ga", 0.5, 0.0, 0.3626], ["Ga", 0.6667, 0.3333, 0.3626], ["Ga", 0.8333, 0.6667, 0.3626], ["Ga", 0.8333, 0.1667, 0.3626], ["N", 0.1667, 0.6667, 0.3495], ["N", 0.3333, 1.0, 0.3495], ["N", 0.1667, 0.1667, 0.3495], ["N", 0.3333, 0.5, 0.3495], ["N", 0.5, 0.8333, 0.3495], ["N", 0.5, 0.3333, 0.3495], ["N", 0.6667, 0.6667, 0.3495], ["N", 0.8333, 1.0, 0.3495], ["N", 0.6667, 0.1667, 0.3495], ["N", 0.8333, 0.5, 0.3495], ["N", 0.0, 0.8333, 0.3495], ["N", 1.0, 0.3333, 0.3495], ["H", 0.3333, 1.0, 0.3285], ["H", 0.1667, 0.1667, 0.3285], ["H", 0.3333, 0.5, 0.3285], ["H", 0.5, 0.8333, 0.3285], ["H", 0.6667, 0.6667, 0.3285], ["H", 0.6667, 0.1667, 0.3285], ["H", 0.8333, 0.5, 0.3285], ["H", 0.0, 0.8333, 0.3285], ["H", 1.0, 0.3333, 0.3285], ["Ga", 0.9973, 0.5033, 0.9988], ["Ga", 0.1656, 0.8311, 0.999], ["Ga", 0.9927, 0.9903, 0.0017], ["Ga", 0.1677, 0.3362, 0.9952], ["Ga", 0.3341, 0.6637, 0.9998], ["Ga", 0.3396, 0.1694, 0.9992], ["Ga", 0.5161, 0.5027, 0.0012], ["Ga", 0.6654, 0.8351, 0.9976], ["Ga", 0.5002, 0.0031, 0.0082], ["Ga", 0.6643, 0.3546, 0.0004], ["Ga", 0.816, 0.6468, 0.9985], ["Ga", 0.833, 0.1712, 0.9988], ["N", 0.1702, 0.6674, 0.0132], ["N", 0.3306, 0.9994, 0.0139], ["N", 0.165, 0.1632, 0.0114], ["N", 0.3397, 0.4985, 0.0114], ["N", 0.5007, 0.8348, 0.0128], ["N", 0.4938, 0.3297, 0.016], ["N", 0.6691, 0.6779, 0.0143], ["N", 0.8291, 0.0019, 0.0124], ["N", 0.6659, 0.1768, 0.0118], ["N", 0.8354, 0.4992, 0.0157], ["N", 0.9927, 0.8208, 0.0118], ["N", 0.0022, 0.3352, 0.0118], ["Ga", 0.1665, 0.6663, 0.0527], ["Ga", 0.3304, 0.0001, 0.054], ["Ga", 0.167, 0.1676, 0.0519], ["Ga", 0.3337, 0.4983, 0.0521], ["Ga", 0.5003, 0.8307, 0.0537], ["Ga", 0.4991, 0.3326, 0.0545], ["Ga", 0.6678, 0.6686, 0.0535], ["Ga", 0.8322, 0.9999, 0.0527], ["Ga", 0.6696, 0.1714, 0.0534], ["Ga", 0.8345, 0.5007, 0.0541], ["Ga", 0.9982, 0.8299, 0.0524], ["Ga", 0.0015, 0.3345, 0.0519], ["N", 0.0, 0.5, 0.0664], ["N", 0.1667, 0.8333, 0.0664], ["N", 0.0, 0.0, 0.0664], ["N", 0.1667, 0.3333, 0.0664], ["N", 0.3333, 0.6667, 0.0664], ["N", 0.3333, 0.1667, 0.0664], ["N", 0.5, 0.5, 0.0664], ["N", 0.6667, 0.8333, 0.0664], ["N", 0.5, 0.0, 0.0664], ["N", 0.6667, 0.3333, 0.0664], ["N", 0.8333, 0.6667, 0.0664], ["N", 0.8333, 0.1667, 0.0664], ["Ga", 0.0, 0.5, 0.1066], ["Ga", 0.1667, 0.8333, 0.1066], ["Ga", 0.0, 0.0, 0.1066], ["Ga", 0.1667, 0.3333, 0.1066], ["Ga", 0.3333, 0.6667, 0.1066], ["Ga", 0.3333, 0.1667, 0.1066], ["Ga", 0.5, 0.5, 0.1066], ["Ga", 0.6667, 0.8333, 0.1066], ["Ga", 0.5, 0.0, 0.1066], ["Ga", 0.6667, 0.3333, 0.1066], ["Ga", 0.8333, 0.6667, 0.1066], ["Ga", 0.8333, 0.1667, 0.1066], ["N", 0.1667, 0.6667, 0.1197], ["N", 0.3333, 1.0, 0.1197], ["N", 0.1667, 0.1667, 0.1197], ["N", 0.3333, 0.5, 0.1197], ["N", 0.5, 0.8333, 0.1197], ["N", 0.5, 0.3333, 0.1197], ["N", 0.6667, 0.6667, 0.1197], ["N", 0.8333, 1.0, 0.1197], ["N", 0.6667, 0.1667, 0.1197], ["N", 0.8333, 0.5, 0.1197], ["N", 0.0, 0.8333, 0.1197], ["N", 1.0, 0.3333, 0.1197], ["Ga", 0.1667, 0.6667, 0.1599], ["Ga", 0.3333, 1.0, 0.1599], ["Ga", 0.1667, 0.1667, 0.1599], ["Ga", 0.3333, 0.5, 0.1599], ["Ga", 0.5, 0.8333, 0.1599], ["Ga", 0.5, 0.3333, 0.1599], ["Ga", 0.6667, 0.6667, 0.1599], ["Ga", 0.8333, 1.0, 0.1599], ["Ga", 0.6667, 0.1667, 0.1599], ["Ga", 0.8333, 0.5, 0.1599], ["Ga", 0.0, 0.8333, 0.1599], ["Ga", 1.0, 0.3333, 0.1599], ["N", 0.0, 0.5, 0.173], ["N", 0.1667, 0.8333, 0.173], ["N", 0.0, 0.0, 0.173], ["N", 0.1667, 0.3333, 0.173], ["N", 0.3333, 0.6667, 0.173], ["N", 0.3333, 0.1667, 0.173], ["N", 0.5, 0.5, 0.173], ["N", 0.6667, 0.8333, 0.173], ["N", 0.5, 0.0, 0.173], ["N", 0.6667, 0.3333, 0.173], ["N", 0.8333, 0.6667, 0.173], ["N", 0.8333, 0.1667, 0.173], ["Ga", 0.0, 0.5, 0.2132], ["Ga", 0.1667, 0.8333, 0.2132], ["Ga", 0.0, 0.0, 0.2132], ["Ga", 0.1667, 0.3333, 0.2132], ["Ga", 0.3333, 0.6667, 0.2132], ["Ga", 0.3333, 0.1667, 0.2132], ["Ga", 0.5, 0.5, 0.2132], ["Ga", 0.6667, 0.8333, 0.2132], ["Ga", 0.5, 0.0, 0.2132], ["Ga", 0.6667, 0.3333, 0.2132], ["Ga", 0.8333, 0.6667, 0.2132], ["Ga", 0.8333, 0.1667, 0.2132], ["N", 0.1667, 0.6667, 0.2263], ["N", 0.3333, 1.0, 0.2263], ["N", 0.1667, 0.1667, 0.2263], ["N", 0.3333, 0.5, 0.2263], ["N", 0.5, 0.8333, 0.2263], ["N", 0.5, 0.3333, 0.2263], ["N", 0.6667, 0.6667, 0.2263], ["N", 0.8333, 1.0, 0.2263], ["N", 0.6667, 0.1667, 0.2263], ["N", 0.8333, 0.5, 0.2263], ["N", 0.0, 0.8333, 0.2263], ["N", 1.0, 0.3333, 0.2263], ["H", 0.3333, 1.0, 0.2473], ["H", 0.1667, 0.1667, 0.2473], ["H", 0.3333, 0.5, 0.2473], ["H", 0.5, 0.8333, 0.2473], ["H", 0.6667, 0.6667, 0.2473], ["H", 0.6667, 0.1667, 0.2473], ["H", 0.8333, 0.5, 0.2473], ["H", 0.0, 0.8333, 0.2473], ["H", 1.0, 0.3333, 0.2473], ["Sc", 0.7454, 0.2327, 0.6898], ["La", 0.4539, 0.1559, 0.8052], ["La", 0.8047, 0.674, 0.8747], ["O", 0.21, 0.8507, 0.9621], ["La", 0.3476, 0.88, 0.6892], ["O", 0.3357, 0.1334, 0.6125], ["O", 0.5929, 0.4734, 0.888], ["O", 0.8854, 0.8532, 0.7248], ["N", 0.9291, 0.5883, 0.7304], ["La", 0.9606, 0.348, 0.8631], ["N", 0.8484, 0.2302, 0.7232], ["O", 0.9877, 0.9746, 0.9641], ["N", 0.0117, 0.0202, 0.618], ["O", 0.8965, 0.6291, 0.6694], ["La", 0.0619, 0.0606, 0.8677], ["La", 0.3179, 0.8262, 0.868], ["O", 0.6108, 0.3975, 0.7832], ["La", 0.5169, 0.6341, 0.6377], ["O", 0.9425, 0.0837, 0.7739], ["O", 0.4195, 0.2703, 0.8443], ["O", 0.6554, 0.3378, 0.7073], ["La", 0.1663, 0.211, 0.7865], ["O", 0.0485, 0.439, 0.9063], ["La", 0.3979, 0.2147, 0.7187], ["Sc", 0.9773, 0.5398, 0.6938], ["O", 0.3842, 0.0407, 0.8911], ["O", 0.6514, 0.8291, 0.9592], ["O", 0.2108, 0.7667, 0.7794], ["O", 0.5822, 0.0979, 0.7732], ["La", 0.4804, 0.7196, 0.9232], ["O", 0.5236, 0.825, 0.8764], ["La", 0.776, 0.1276, 0.7991], ["O", 0.8896, 0.3792, 0.6622], ["O", 0.1778, 0.6248, 0.6856], ["O", 0.6971, 0.8462, 0.6161], ["Sc", 0.1669, 0.1389, 0.9518], ["La", 0.4391, 0.8562, 0.7608], ["O", 0.5523, 0.0187, 0.612], ["O", 0.6032, 0.2597, 0.9234], ["N", 0.6612, 0.5014, 0.9736], ["O", 0.0123, 0.8461, 0.8466], ["La", 0.406, 0.4558, 0.8573], ["La", 0.8436, 0.101, 0.6315], ["N", 0.3658, 0.1788, 0.9602], ["La", 0.8446, 0.3465, 0.9344], ["O", 0.693, 0.6359, 0.8312], ["La", 0.0658, 0.8186, 0.7498], ["La", 0.2285, 0.2188, 0.6405], ["O", 0.3378, 0.1402, 0.6741], ["O", 0.1608, 0.3203, 0.8689], ["O", 0.6762, 0.7238, 0.6742], ["Sc", 0.1388, 0.8296, 0.8153], ["La", 0.6853, 0.912, 0.6998], ["O", 0.1063, 0.1401, 0.9133], ["La", 0.5153, 0.5652, 0.7802], ["La", 0.5104, 0.3975, 0.936], ["N", 0.166, 0.3194, 0.9568], ["La", 0.7807, 0.359, 0.7508], ["N", 0.2167, 0.2441, 0.7392], ["La", 0.3304, 0.5381, 0.7151], ["La", 0.1654, 0.5484, 0.7957], ["O", 0.0068, 0.5391, 0.6117], ["La", 0.8983, 0.8377, 0.6486], ["La", 0.1519, 0.5042, 0.6425], ["O", 0.6271, 0.8123, 0.7851], ["O", 0.317, 0.4529, 0.8101], ["Sc", 0.1712, 0.357, 0.9145], ["O", 0.1361, 0.6498, 0.8343], ["O", 0.79, 0.162, 0.8907], ["O", 0.6914, 0.3403, 0.6136], ["N", 0.978, 0.5294, 0.9618], ["N", 0.5922, 0.041, 0.6754], ["La", 0.9866, 0.1169, 0.7235], ["O", 0.1089, 0.3166, 0.6137], ["O", 0.3327, 0.6631, 0.962], ["Sc", 0.8439, 0.5037, 0.6339], ["O", 0.94, 0.7219, 0.7925], ["O", 0.4515, 0.4408, 0.6129], ["O", 0.6675, 0.2247, 0.8291], ["O", 0.1751, 0.0145, 0.794], ["Sc", 0.7285, 0.9779, 0.8701], ["La", 0.7965, 0.4944, 0.8157], ["N", 0.874, 0.0601, 0.8377], ["N", 0.4543, 0.7887, 0.7146], ["O", 0.7984, 0.1579, 0.9614], ["O", 0.3048, 0.965, 0.7286], ["O", 0.3371, 0.6605, 0.615], ["N", 0.8274, 0.8942, 0.891], ["O", 0.817, 0.6534, 0.615], ["O", 0.3743, 0.4935, 0.9089], ["O", 0.9215, 0.3781, 0.7941], ["O", 0.3037, 0.7725, 0.9147], ["La", 0.5177, 0.1546, 0.6399], ["O", 0.3351, 0.6001, 0.7614], ["La", 0.8476, 0.005, 0.9346], ["La", 0.4147, 0.0239, 0.9357], ["La", 0.5859, 0.2552, 0.8741], ["O", 0.5194, 0.5181, 0.7309], ["O", 0.3425, 0.946, 0.828], ["Sc", 0.1676, 0.6669, 0.946], ["La", 0.7375, 0.6146, 0.7103], ["La", 0.8426, 0.8596, 0.8068], ["N", 0.9027, 0.0547, 0.6706], ["O", 0.3144, 0.4572, 0.6652], ["O", 0.8296, 0.469, 0.8633]]}, "definitions": "The barrier for holes is the channel's valence edge less the insulator's, and that for electrons is the insulator's conduction edge less the channel's. By our own rule, the glass's valence edge passes over one filled level for every 20 anions, which in oxides usually puts it 0.2 to 0.7 eV under the highest, and with nitrogen can put it further. Its conduction edge passes over up to as many empty levels that are spread over fewer than ten atoms.", "run_times": ["r²SCAN and HSE06 on the channel's crystal (4 atoms): 11 s on 16 vCPUs (Intel Xeon).", "melt, quench and vibrations of the glass with PET-MAD, 6 runs (95 atoms): 1,102 to 1,860 s each on 4 vCPUs (AMD EPYC, Intel Xeon).", "r²SCAN relaxation of the glass in the DFT code, 6 runs (95 atoms): 189 to 682 s each on 16 vCPUs (AMD EPYC, Intel Xeon).", "levels of the glass in the DFT code, once with HSE06 and twice with dielectric-dependent PBE0, 6 runs (95 atoms): 305 to 1,745 s each on 16 vCPUs (AMD EPYC, Intel Xeon).", "melt and quench of the insulator on the channel with PET-MAD, 10 runs (273 atoms): 618 to 2,883 s each on 16 vCPUs (AMD EPYC, Intel Xeon).", "r²SCAN relaxation of the stack in the DFT code, 10 runs (363 atoms): 560 to 1,389 s each on 16 vCPUs (AMD EPYC, Intel Xeon)."]}